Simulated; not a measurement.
{"formula": "BaAuF6", "space_group": "C2/m", "property": "a calculation that gave no result", "of": {"calculation": "magnetocrystalline anisotropy", "settings": {"functional": "r2SCAN", "self-consistent": false}}, "method": {"name": "magnetocrystalline anisotropy, for the crystal as relaxed in r²SCAN", "program": "dft"}, "notes": ["The remaining notes are on the crystal's structure and ground state.", "r²SCAN can choose the wrong magnetic order, or give one to a crystal that really has none."], "caution": "The crystal's structure or ground state is in some doubt; see the notes after the results.", "structure": {"cell": {"a": 8.297, "b": 5.627, "c": 6.051, "beta": 103.25}, "sites": [["Ba", "2a", 0, 0, 0], ["Au", "2d", 0, 0.5, 0.5], ["F", "4i", 0.3349, 0, 0.1541], ["F", "8j", 0.1068, 0.2563, 0.3619]], "relaxed_in": "r²SCAN", "starting_structure": "a calculated one from the Alexandria database"}, "ground_state": {"method": "r²SCAN", "program": "dft", "energy_above_hull_meV_per_atom": 113, "magnetic_order": "antiferromagnetic", "kind_of_order_is_decided_in_this_method": false}, "notes_on_the_results": {"notes": ["The anisotropy is not settled, since second variation couldn't be solved, and self-consistent runs alone aren't made for an order of so low a symmetry. The finest k-mesh has 36 points, with a smearing of 0.05 eV.", "The remaining notes are on the crystal's structure and ground state.", "The crystal's relaxation moved far from the starting structure.", "Another structure of this formula, one from OQMD in space group P-1, lies 90 meV per atom below the crystal.", "The magnetic order is undecided, since the lowest states are too close to rank with confidence.", "The gap depends on the order: in r²SCAN and on the same k-points, another state, with a net moment of 1.0 μB per formula unit, has a gap that is 0.16 eV narrower.", "Without a U, the gap in r²SCAN of a compound with moments on an open d shell can be several times too narrow."]}, "run_times": {"this_calculation": ["r²SCAN single point with force-theorem magnetic anisotropy, stopped by an error (16 atoms, 36 k-points, spin-polarised): 25 s on 16 vCPUs (Intel Xeon).", "r²SCAN single point (16 atoms, 36 k-points, spin-polarised): 45 s on 4 vCPUs (Intel Xeon).", "pymatgen, Ewald sums of magnetic dipoles: 2 s on 4 vCPUs (AMD EPYC).", "Together these used 9.8 vCPU-minutes."]}}